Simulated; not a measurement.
{"material": "amorphous SiO₂/largely crystalline HfO₂ with an oxide layer of 50% Pm and 50% Sm, at 10.9×10¹⁴ cations/cm²", "family": "thinner and thicker dipole layers between amorphous silica and largely crystalline hafnia", "design": {"dopant": "Pm", "codopant": "Sm", "share": 50, "cations": 12}, "added_cations_1e14_per_cm2": {"Pm": 5.44, "Sm": 5.44}, "method": "Learned potentials made this structure. NEP89 quenched the two films, and PET-MAD relaxed them, and then, with every mass set to 25 u, melted the middle of the stack at 5000 K, held it at 3200 K for 4.5 ps, cooled it to 1400 K in 9 ps and then to 100 K, and relaxed it. r²SCAN in our DFT code at 500 eV (PAW, Γ point, dipole correction) then relaxed it for up to 12 steps, towards 0.12 eV/Å. Atoms tagged 0 stayed where the potentials put them, and those tagged 2 moved as one body. The undoped stacks' and crystalline oxides' values were calculated beforehand in our DFT code, with the same PAW files. A threshold shift is the vacuum step of a blank, which is the same stack with a layer of HfO₂, less this stack's. The learned potential is poor for open 4f shells, so it melted La in place of Pm, and only the DFT relaxation tells the two apart. There Pm is trivalent, with its 4f electrons held in the core, so their levels are left out of the gap. The learned potential is poor for open 4f shells, so it melted Y in place of Sm, and only the DFT relaxation tells the two apart. There Sm is trivalent, with its 4f electrons held in the core, so their levels are left out of the gap. The blank's layer has as many cations as this one. What HSE06 adds to the blank is taken from a blank with eight. No cell was tested for whether bonds still join the silica to the hafnia.", "check_against_measurements": "At this dose the method failed its check. With La, Al and Y, mean shifts from the blank were 0.37 V off, where predicting no shift gives 0.29, though the three came out in the measured order. From the stack with no layer, which wasn't the check's zero, they were 0.20 V off. The measured values were interpolated or scaled from other doses, and the other elements and quantities are unchecked at this one. No measured shift was compared for Pm. No measured shift was compared for Sm.", "limits": "There is no silicon channel, gate metal or fixed charge, and the layer was put at the interface by hand. The potentials have no explicit long-range electrostatics. PET-MAD's energies favour large dipoles more than r²SCAN's do, so it probably exaggerates differences between layers. The slab's free faces can set its gap. The melt's height is fixed by an assumed volume for each oxide, which the added thickness mostly repeats.", "note": "This is one small glass. Its step scatters from glass to glass by 0.6 to 1.2 V, depending on the layer, so only the mean of many is a prediction. A state's shares are as our DFT code divides it among the atoms, and another division would give other shares.", "caution": "Some of these results are doubtful; see the notes after them.", "zero_of_the_shifts": "The blank only adds HfO₂ to HfO₂, which should shift nothing, yet its vacuum step lies 0.41 ± 0.05 V from that of the stack with no layer, for an unknown cause. So the zero of these shifts is unsure by about that much, and those from the blank were mostly more negative than the measured ones.", "threshold_shift_of_all_cells_V": {"mean": -0.766, "standard_error": 0.071, "cells": 128, "mean_from_the_stack_with_no_layer": -0.356}, "r2SCAN": {"vacuum_step_hafnia_less_silica_eV": -2.17, "slab_gap_eV": 3.579, "highest_filled_state_shares": {"Si": 0.01, "O": 0.94, "Hf": 0.02, "Pm": 0.01, "Sm": 0.03}, "lowest_empty_state_shares": {"Si": 0.0, "O": 0.47, "Hf": 0.52, "Pm": 0.0, "Sm": 0.0}, "threshold_shift_V": -0.412, "largest_force_left_eV_per_angstrom": 0.064, "dopants": {"Pm": {"effective_coordination_number": 5.25, "oxygen_bond_angstrom": 2.367, "share_of_its_oxygens_on_Si": 0.39, "share_of_its_oxygens_on_Hf": 0.57}, "Sm": {"effective_coordination_number": 6.03, "oxygen_bond_angstrom": 2.349, "share_of_its_oxygens_on_Si": 0.29, "share_of_its_oxygens_on_Hf": 0.71}}, "Si_O_Si_bridges": 41, "oxygens_on_one_Si": 14, "O_O_bonds": 0}, "structure_from_the_learned_potentials": {"cell_angstrom": [10.5, 10.5, 31.0], "elements": "Si O O O O O Si O O O O O Si Si O Si O O O Si O O O Si O Si Si Si O O Si Si O Si Si Si O O O Si Si O Si O O Si O O O O O Si O Si O O O O Si O Si O Si O O O O O O O O O O O O O O O Hf Hf O O O O O Hf Hf Hf Hf O O O O O O O Hf O Hf Hf O Hf O Hf Hf O O O O O Hf O O O O O O Hf O O O Hf O O Hf Hf O Hf O O Hf O Hf Hf O Hf O O O O O O Hf Hf Pm Pm O Pm Sm Pm Sm O Sm O O O O O O O Sm Pm O O O O Sm Pm O O O O Sm O", "tags": "110111110011111110000100100001110110001000001000001010101010001011100111111222121221212111212211212222212221112112122112121111122212212211122211111111111111111111111111111111", "positions_angstrom": [[9.671, 4.813, 13.547], [4.962, 7.406, 11.978], [5.498, 1.942, 8.052], [8.826, 7.402, 11.76], [8.858, 1.469, 12.234], [3.357, 7.953, 10.107], [2.423, 6.653, 9.728], [5.898, 1.746, 16.122], [8.62, 5.064, 6.952], [3.021, 6.167, 8.258], [9.762, 0.455, 15.611], [9.381, 4.854, 11.911], [4.719, 8.446, 10.759], [7.458, 0.705, 12.39], [3.546, 4.127, 14.735], [10.1, 9.382, 15.38], [6.92, 5.651, 11.944], [2.45, 4.68, 6.049], [6.457, 4.384, 8.281], [3.416, 8.642, 6.513], [3.221, 0.674, 7.692], [8.223, 5.83, 9.582], [1.993, 8.897, 7.309], [6.089, 3.212, 7.23], [0.871, 1.188, 17.587], [8.752, 9.887, 7.574], [2.376, 6.126, 6.743], [6.188, 8.374, 8.064], [5.011, 3.895, 6.226], [3.908, 1.634, 10.167], [4.086, 5.593, 15.086], [4.706, 1.029, 11.464], [9.232, 0.253, 6.275], [8.378, 5.929, 11.201], [6.037, 6.638, 12.883], [0.744, 7.982, 7.836], [3.233, 3.182, 8.045], [9.786, 8.64, 7.747], [1.004, 7.418, 9.35], [7.53, 5.58, 8.068], [8.826, 3.444, 6.853], [0.48, 1.343, 7.892], [0.002, 1.269, 6.332], [3.533, 9.895, 5.483], [2.41, 5.518, 10.852], [3.462, 3.5, 6.445], [7.404, 2.807, 6.382], [4.726, 8.61, 7.446], [8.807, 0.345, 8.893], [3.287, 2.171, 5.538], [6.912, 7.772, 13.626], [3.953, 1.818, 8.594], [0.851, 2.188, 12.857], [2.821, 0.724, 6.086], [3.005, 6.774, 14.994], [9.991, 2.781, 5.926], [6.305, 1.283, 11.361], [9.069, 2.975, 8.395], [8.272, 8.39, 12.927], [6.768, 6.92, 7.646], [9.789, 1.638, 8.952], [0.836, 6.633, 6.905], [10.44, 1.23, 11.897], [7.237, 9.408, 7.4], [4.441, 9.894, 11.494], [0.021, 1.82, 10.366], [0.785, 4.601, 13.877], [3.229, 7.18, 5.832], [1.272, 0.677, 5.572], [9.372, 6.182, 14.315], [3.926, 1.672, 12.699], [5.955, 8.506, 9.689], [0.115, 9.576, 19.4], [10.083, 3.512, 20.331], [1.009, 0.969, 20.838], [9.958, 5.414, 25.468], [1.901, 5.419, 25.507], [7.469, 3.671, 23.699], [9.521, 0.35, 17.854], [0.753, 0.164, 25.088], [9.957, 6.887, 20.388], [9.995, 3.663, 23.511], [1.902, 8.913, 25.507], [8.278, 10.47, 19.712], [4.703, 5.425, 25.449], [2.11, 9.715, 20.286], [3.333, 8.918, 23.973], [1.322, 2.857, 21.309], [2.729, 0.692, 16.981], [3.532, 9.035, 21.67], [4.704, 1.925, 25.451], [4.623, 7.084, 19.024], [9.995, 7.165, 23.511], [4.744, 7.17, 23.491], [5.476, 0.076, 19.274], [8.706, 1.669, 21.878], [8.586, 5.421, 23.995], [1.969, 7.62, 20.053], [8.586, 1.921, 23.995], [0.753, 7.166, 25.09], [7.471, 7.173, 23.7], [5.994, 0.173, 25.083], [4.703, 8.923, 25.447], [6.657, 9.085, 18.649], [0.755, 3.665, 25.09], [2.215, 0.165, 23.689], [4.743, 3.668, 23.494], [8.532, 8.847, 21.905], [5.854, 8.345, 16.998], [3.151, 5.75, 21.834], [5.996, 3.672, 25.082], [0.781, 9.024, 21.852], [0.714, 4.102, 16.651], [7.143, 5.423, 25.512], [7.495, 7.187, 19.049], [2.218, 3.668, 23.692], [9.958, 8.922, 25.467], [0.954, 7.122, 21.685], [3.9, 9.868, 15.784], [1.905, 1.915, 25.507], [3.242, 2.138, 21.882], [5.996, 7.173, 25.08], [8.492, 5.377, 21.959], [2.127, 1.34, 15.155], [7.726, 7.052, 21.039], [6.188, 5.636, 18.245], [4.989, 4.239, 18.968], [3.334, 1.918, 23.975], [7.146, 1.924, 25.517], [7.467, 0.175, 23.701], [8.2, 3.574, 21.134], [7.143, 8.924, 25.513], [3.334, 5.42, 23.975], [9.681, 10.387, 21.212], [2.215, 7.168, 23.688], [8.585, 8.924, 23.994], [2.77, 9.649, 18.395], [3.721, 2.122, 17.795], [1.786, 6.848, 17.508], [4.742, 0.171, 23.494], [9.963, 1.915, 25.464], [9.994, 0.162, 23.508], [4.453, 7.249, 20.995], [0.224, 7.588, 18.508], [2.5, 3.812, 12.504], [2.834, 4.201, 17.79], [0.545, 10.272, 12.149], [6.29, 2.163, 18.286], [9.374, 4.214, 18.057], [6.625, 3.298, 14.791], [0.264, 2.437, 15.243], [7.649, 4.465, 19.433], [0.701, 6.243, 15.575], [6.862, 0.923, 13.863], [1.047, 8.828, 14.962], [6.172, 8.476, 20.897], [7.086, 4.442, 16.892], [4.621, 5.692, 16.647], [9.752, 6.259, 17.472], [9.936, 8.871, 16.962], [4.51, 3.888, 21.125], [2.397, 10.264, 13.548], [7.536, 10.278, 17.283], [5.953, 5.889, 21.175], [6.34, 2.597, 20.932], [5.376, 5.714, 14.034], [6.155, 10.156, 15.563], [6.062, 0.289, 21.483], [9.033, 8.917, 14.242], [8.74, 2.18, 17.712], [2.355, 3.814, 20.036], [8.925, 3.548, 14.287], [3.674, 7.951, 17.05], [7.715, 9.647, 12.065]]}, "structure_after_r2SCAN": {"cell_angstrom": [10.5, 10.5, 31.0], "elements": "Si O O O O O Si O O O O O Si Si O Si O O O Si O O O Si O Si Si Si O O Si Si O Si Si Si O O O Si Si O Si O O Si O O O O O Si O Si O O O O Si O Si O Si O O O O O O O O O O O O O O O Hf Hf O O O O O Hf Hf Hf Hf O O O O O O O Hf O Hf Hf O Hf O Hf Hf O O O O O Hf O O O O O O Hf O O O Hf O O Hf Hf O Hf O O Hf O Hf Hf O Hf O O O O O O Hf Hf Pm Pm O Pm Sm Pm Sm O Sm O O O O O O O Sm Pm O O O O Sm Pm O O O O Sm O", "tags": "110111110011111110000100100001110110001000001000001010101010001011100111111222121221212111212211212222212221112112122112121111122212212211122211111111111111111111111111111111", "positions_angstrom": [[9.622, 4.929, 13.349], [4.944, 7.457, 11.959], [5.498, 1.942, 8.052], [8.774, 7.567, 11.614], [8.88, 1.564, 12.024], [3.344, 7.993, 10.082], [2.429, 6.671, 9.721], [5.865, 1.96, 15.987], [8.62, 5.064, 6.952], [3.021, 6.167, 8.258], [9.671, 0.613, 15.419], [9.416, 4.98, 11.721], [4.694, 8.496, 10.742], [7.457, 0.893, 12.266], [3.427, 4.314, 14.553], [10.127, 9.577, 15.226], [6.941, 5.742, 11.837], [2.45, 4.68, 6.049], [6.457, 4.384, 8.281], [3.416, 8.642, 6.513], [3.221, 0.674, 7.692], [8.255, 5.912, 9.504], [1.993, 8.897, 7.309], [6.089, 3.212, 7.23], [0.8, 1.427, 17.346], [8.752, 9.887, 7.574], [2.376, 6.126, 6.743], [6.188, 8.374, 8.064], [5.011, 3.895, 6.226], [3.846, 1.631, 10.153], [4.046, 5.752, 14.878], [4.696, 1.081, 11.422], [9.232, 0.253, 6.275], [8.388, 6.062, 11.095], [6.068, 6.701, 12.8], [0.744, 7.982, 7.836], [3.233, 3.182, 8.045], [9.786, 8.64, 7.747], [1.002, 7.415, 9.35], [7.53, 5.58, 8.068], [8.826, 3.444, 6.853], [0.48, 1.343, 7.892], [0.002, 1.269, 6.332], [3.533, 9.895, 5.483], [2.446, 5.542, 10.856], [3.462, 3.5, 6.445], [7.404, 2.807, 6.382], [4.726, 8.61, 7.446], [8.807, 0.345, 8.893], [3.287, 2.171, 5.538], [6.928, 7.827, 13.567], [3.953, 1.818, 8.594], [0.856, 2.312, 12.742], [2.821, 0.724, 6.086], [3.035, 6.987, 14.722], [9.991, 2.781, 5.926], [6.279, 1.337, 11.2], [9.069, 2.975, 8.395], [8.264, 8.484, 12.857], [6.768, 6.92, 7.646], [9.789, 1.638, 8.952], [0.836, 6.633, 6.905], [10.478, 1.304, 11.821], [7.237, 9.408, 7.4], [4.421, 9.942, 11.512], [0.127, 1.836, 10.295], [0.726, 4.744, 13.701], [3.229, 7.18, 5.832], [1.272, 0.677, 5.572], [9.255, 6.297, 14.081], [3.939, 1.76, 12.655], [5.944, 8.551, 9.689], [0.034, 9.816, 19.212], [9.949, 3.74, 20.178], [0.889, 1.25, 20.6], [9.86, 5.678, 25.235], [1.803, 5.684, 25.275], [7.371, 3.936, 23.467], [9.457, 0.561, 17.67], [0.655, 0.429, 24.855], [9.896, 7.115, 20.196], [9.898, 3.928, 23.278], [1.804, 9.178, 25.275], [8.182, 10.706, 19.541], [4.605, 5.69, 25.216], [2.02, 9.997, 20.1], [3.236, 9.183, 23.74], [1.224, 3.131, 21.066], [2.706, 0.961, 16.802], [3.446, 9.315, 21.464], [4.606, 2.19, 25.218], [4.528, 7.242, 18.835], [9.897, 7.43, 23.279], [4.646, 7.435, 23.258], [5.454, 0.394, 19.061], [8.584, 1.905, 21.665], [8.488, 5.686, 23.763], [1.902, 7.906, 19.86], [8.488, 2.186, 23.762], [0.656, 7.431, 24.857], [7.374, 7.438, 23.467], [5.896, 0.438, 24.85], [4.605, 9.187, 25.214], [6.603, 9.343, 18.471], [0.657, 3.93, 24.857], [2.117, 0.43, 23.457], [4.645, 3.933, 23.262], [8.427, 9.106, 21.688], [5.812, 8.525, 16.854], [2.995, 6.035, 21.608], [5.898, 3.937, 24.85], [0.7, 9.289, 21.655], [0.766, 4.361, 16.507], [7.045, 5.688, 25.279], [7.426, 7.435, 18.866], [2.12, 3.933, 23.46], [9.861, 9.186, 25.234], [0.897, 7.379, 21.479], [3.86, 10.129, 15.569], [1.807, 2.179, 25.274], [3.096, 2.383, 21.649], [5.898, 7.438, 24.847], [8.388, 5.632, 21.741], [2.134, 1.557, 14.978], [7.628, 7.31, 20.847], [6.154, 5.887, 17.997], [4.967, 4.458, 18.69], [3.237, 2.183, 23.743], [7.048, 2.189, 25.285], [7.37, 0.439, 23.468], [8.062, 3.82, 20.945], [7.045, 9.189, 25.28], [3.236, 5.685, 23.742], [9.601, 10.638, 21.004], [2.117, 7.433, 23.455], [8.488, 9.189, 23.761], [2.704, 9.93, 18.224], [3.654, 2.418, 17.597], [1.732, 6.968, 17.385], [4.644, 0.436, 23.261], [9.865, 2.18, 25.231], [9.896, 0.426, 23.276], [4.353, 7.527, 20.768], [0.172, 7.799, 18.329], [2.461, 3.885, 12.45], [2.823, 4.494, 17.568], [0.55, 10.358, 12.172], [6.198, 2.455, 18.097], [9.408, 4.416, 17.945], [6.635, 3.524, 14.688], [0.218, 2.628, 15.119], [7.53, 4.714, 19.26], [0.646, 6.487, 15.34], [6.889, 1.332, 13.696], [1.112, 9.08, 14.855], [6.068, 8.755, 20.662], [7.046, 4.662, 16.685], [4.537, 5.866, 16.446], [9.668, 6.513, 17.277], [9.978, 9.076, 16.798], [4.402, 4.148, 20.854], [2.427, 10.476, 13.471], [7.558, 10.403, 17.081], [5.847, 6.17, 21.02], [6.251, 2.782, 20.705], [5.423, 5.727, 13.927], [6.161, 10.377, 15.323], [6.054, 0.537, 21.247], [9.096, 8.964, 14.139], [8.623, 2.369, 17.524], [2.21, 4.085, 19.747], [8.838, 3.689, 14.068], [3.58, 8.182, 16.815], [7.623, 9.791, 12.14]]}, "notes_on_the_results": {"known_limit": "Where our DFT code holds a lanthanide's 4f shell in the core, it uses pslibrary's PAW files with an added f projector. That projector was set by agreement with VASP, so a repeat in VASP isn't wholly independent. "}, "run_times": ["melt and quench of 2 cells with the learned potential PET-MAD, 64 runs (174 atoms): 3,325 to 5,804 s each on 4 vCPUs (AMD EPYC, Intel Xeon).", "r²SCAN relaxation in our DFT code, 128 runs (174 atoms): 193 to 1,130 s each on 16 vCPUs (AMD EPYC, Intel Xeon).", "HSE06 single point in our DFT code, 4 runs (174 atoms): 570 to 1,102 s each on 16 vCPUs (AMD EPYC, Intel Xeon)."]}